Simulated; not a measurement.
{"formula": "Y8Pd2Ag", "space_group": "C2/m", "property": "orbital make-up of the electronic states", "method": {"name": "r²SCAN, with Löwdin's projections of the states", "program": "our DFT code", "known_error": "In our tests on 61 crystals, our DFT code and VASP agreed within 0.05 eV on a centre and 1 point on a share nine times in ten, but another choice of orbitals often changes a share by 10 to 60% of itself, and typically moves a centre by 0.1 eV, or by 0.3 for an early metal's d and 0.7 for a metal's p."}, "notes": ["Our DFT code projects the states on free atoms' orbitals, made orthogonal by Löwdin's method, and our own script averages over energy, so counts and shares are approximate.", "A shell's centre is the mean energy of the middle 80% of its filled states, over all its element's atoms, and its marks are the means around their 10% and 90% points. Its count includes its share of the bonds, so a formally empty shell has one too.", "Energies are from the Fermi level, and states are counted down to −12 eV, or −17 for Y 4d. A shell may have gaps between its marks, so its centre is a mean and needn't be a level. Weight in a distant band can pull a mark far out, and the centre too.", "Densities of states are of both spins, and are converged to about 5%, except beside narrow peaks and in dips. Those at the Fermi level are averaged over about 0.1 eV, so beside a steep edge they take in its tail.", "The rest of the states lies in shells that aren't named, such as most elements' outer s, or in no orbital, as between the atoms. Most metals' empty p shells aren't projected on, so their neighbours' counts and shares take in part of that weight.", "The d shell of Y is wide enough to take in part of the neighbours' states, so its weight in the filled states and at the Fermi level can be too high."], "caution": "The crystal's structure or ground state is in some doubt; see the notes after the results.", "values": {"filled_shells": {"Y 4d": {"electrons_per_atom": 2.0, "centre_eV": -1.27, "lower_mark_eV": -3.5, "upper_mark_eV": -0.2}, "Pd 4d": {"electrons_per_atom": 9.2, "centre_eV": -3.42, "lower_mark_eV": -3.7, "upper_mark_eV": -3.0}, "Ag 4d": {"electrons_per_atom": 9.7, "centre_eV": -5.15, "lower_mark_eV": -5.2, "upper_mark_eV": -5.0}}, "states_at_the_fermi_level_per_eV_per_atom": 0.99, "mean_states_per_eV_per_atom_in_ranges_from_the_fermi_level": {"−1.5 to 0 eV": 0.83, "−0.3 to 0 eV": 1.09, "0 to 0.3 eV": 0.95, "0 to 1.5 eV": 1.05}, "shares_at_the_fermi_level_percent": {"Y 4d": 78, "Pd 4d": 3, "Ag 4d": 1, "the rest": 18}, "states_at_the_fermi_level_per_eV_per_atom_of_its_element": {"Y 4d": 1.06, "Pd 4d": 0.17, "Ag 4d": 0.097}}, "structure": {"cell": {"a": 17.866, "b": 5.147, "c": 6.836, "beta": 106.87}, "sites": [["Y", "4i", 0.0926, 0, 0.464], ["Y", "4i", 0.1729, 0, 0.9856], ["Y", "4i", 0.299, 0, 0.6691], ["Y", "4i", 0.4652, 0, 0.2169], ["Pd", "4i", 0.3183, 0, 0.2758], ["Ag", "2a", 0, 0, 0]], "relaxed_in": "r²SCAN", "starting_structure": "a calculated one from the Alexandria database"}, "ground_state": {"method": "r²SCAN", "program": "our DFT code", "energy_above_hull_meV_per_atom": 52, "magnetic_order": "ferromagnetic"}, "notes_on_the_results": {"notes": ["Within 1.5 eV of the Fermi level the density of states, per eV and atom and averaged over about 0.1 eV, is highest (1.74) at +1.40 eV. Within 1.5 eV of the Fermi level it is lowest (0.40) at −1.25 eV.", "The remaining notes are on the crystal's structure and ground state.", "DFT often gives a metal weak moments that the real one lacks, so this one's may not be real."]}, "run_times": {"this_property": ["Our DFT code, r²SCAN single point with density of states (11 atoms, 294 k-points, 1,690-point k-mesh for the density of states, spin-polarised): 3.0 min on 16 vCPUs (AMD EPYC)."]}}